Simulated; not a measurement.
{"formula": "Cs3Nb2Br9", "space_group": "P6_3/mmc", "property": "refractive index and optical absorption", "method": {"name": "r²SCAN+rVV10 by independent particles, moved to HSE06's gap, without excitons, local fields, phonons or spin–orbit coupling", "program": "dft", "known_error": "We have no test on magnets, and in our tests on 54 other crystals with direct gaps over 1.2 eV, it missed the refractive index measured below the gap by 3% on average."}, "notes": ["In a magnet one shift for all transitions is crude, and those within an ion's own shell, which colour many such crystals, are missing.", "The onsets share the error of HSE06's gap. In our one test on a magnet of a 4d or 5d metal HSE06's gap was about 2 eV wider than the measured one, and in 44 magnetic insulators of 3d metals it missed by 0.7 eV on average.", "The remaining notes are on the crystal's structure and ground state.", "Without a U, the gap in r²SCAN+rVV10 of a compound with moments on an open d shell can be several times too narrow.", "r²SCAN+rVV10 can choose the wrong magnetic order, or give one to a crystal that really has none."], "caution": "Some of these results are doubtful; see the notes after them.", "values": {"refractive_index_at_long_wavelengths": 2.24, "electronic_permittivity": 5.02, "refractive_index_at_589_nm": 1.96, "refractive_index_at_589_nm_by_polarisation": {"across c": 1.99, "along c": 1.9}, "birefringence_at_long_wavelengths": 0.599, "birefringence_at_589_nm": 0.101, "abbe_number": null, "onset_of_direct_absorption_at_1_per_μm_eV": 1.21, "onset_above_band_gap_eV": 0.03, "onset_of_direct_absorption_at_10_per_μm_eV": 1.28, "direct_absorption_at_589_nm_per_μm": 1.4, "efficiency_of_an_ideal_solar_cell_0.5_μm_thick_by_direct_absorption_percent": 24.0}, "structure": {"cell": {"a": 7.697, "c": 18.062}, "sites": [["Cs", "2b", 0, 0, 0.25], ["Cs", "4f", "1/3", "2/3", 0.0736], ["Nb", "4f", "1/3", "2/3", 0.6754], ["Br", "6h", 0.493, 0.986, 0.25], ["Br", "12k", 0.1728, 0.3456, 0.5929]], "relaxed_in": "r²SCAN+rVV10", "starting_structure": "a calculated one from the Materials Cloud three-dimensional crystals database, as copied in the data set Massive Atomic Diversity"}, "ground_state": {"method": "r²SCAN+rVV10", "program": "dft", "energy_above_hull_meV_per_atom": 0, "magnetic_order": "antiferromagnetic"}, "notes_on_the_results": {"notes": ["Every transition is moved up by 0.46 eV, which makes the least direct gap 1.19 eV, as in HSE06. That is also its band gap, to within 0.02 eV.", "The transition across r²SCAN+rVV10's least direct gap is weak: its Kane energy 2|p|²/m is 0.03 eV, as a mean over polarisations (0.00 across c and 0.08 along c). Several states lie at each end, and the Kane energy is summed over those at one end. The first transition at that point whose mean Kane energy is 1 eV or more lies 2.27 eV higher. But absorption is strong just above that gap, so the transition across the least direct gap doesn't describe the edge.", "Some polarisation reaches 1 per μm at 1.19 eV, and at 1.44 eV all of them do, a spread of 0.24 eV. By axis, it is first reached at 1.44 eV across c and 1.19 eV along c.", "Up to 8 eV, the mean ε₂, smoothed, has 5 peaks, of which the lowest in energy and the most prominent are 5.3 at 1.4 eV, 6.3 at 3.5 eV, 2.0 at 4.7 eV and 4.2 at 6.9 eV.", "Light of 589 nm lies above the direct gap, so the index there is the real part of a complex one, which we haven't tested and which can change fast with the wavelength. The mean index rises by 0.3062 from 656 to 486 nm, for an Abbe number of 3.1, which doesn't count, since the crystal absorbs at or near those wavelengths.", "Sunlight (AM1.5G) offers 41.2 mA/cm² above the band gap of 1.17 eV, of which a film 500 nm thick on a mirror, with no reflection at its front, absorbs 29.9. With only the radiative loss of a perfect absorber with that gap, a film's efficiency would be 24.0%.", "The order of its spins splits polarisations that the given structure makes alike, so the spread of the onsets is unsure, and the birefringence may owe something to that order."]}, "run_times": {"this_property": ["HSE06 single point with band energies (56 atoms, 4 k-points, bands at 3 k-points, spin-polarised): 2.4 min on 32 vCPUs (AMD EPYC).", "PBEsol+U single point (56 atoms, 2 k-points, spin-polarised): 90 s on 4 vCPUs (AMD EPYC).", "HSE06 single point (56 atoms, 4 k-points, spin-polarised): 21 min on 32 vCPUs (AMD EPYC).", "r²SCAN+rVV10 single point with independent-particle optics (56 atoms, 30 k-points, 356 empty bands, spin-polarised): 88 min on 32 vCPUs (AMD EPYC).", "r²SCAN+rVV10 single point with independent-particle optics (56 atoms, 30 k-points, 1 k-point for the optics, 130 empty bands, spin-polarised): 7.0 min on 16 vCPUs (AMD EPYC).", "Together these used 61 vCPU-hours."]}}